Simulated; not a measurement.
{"formula": "MoMn2GaN", "space_group": "P4/mmm", "property": "plasma frequency and Fermi velocity", "method": {"name": "r²SCAN", "program": "The DFT code and BoltzTraP2 26.3.1", "known_error": "In our tests on 28 metals, its plasma frequencies missed the measured ones by 13% in the median and were mostly too high, most of all in the magnets Fe and FeSn, at 1.7 and 2.6 times the measured."}, "notes": ["BoltzTraP2 interpolated the bands from 677 irreducible k-points. The sums over the Fermi surface are at 300 K, without spin–orbit coupling. The plasma frequency is Drude's, unscreened. All electrons are taken to have one mean free path λ, which isn't calculated. Correlations that make electrons heavier are left out.", "These are the figures of the magnetic order that is given, and can change much with that order.", "The remaining notes are on the crystal's structure and ground state.", "r²SCAN can give a metal moments that are too large, or that the real one lacks, and can choose the wrong order."], "caution": "The crystal's structure or ground state is in some doubt; see the notes after the results.", "structure": {"cell": {"a": 3.93, "c": 4.1}, "sites": [["Mo", "1a", 0, 0, 0], ["Mn", "2e", 0, 0.5, 0.5], ["Ga", "1c", 0.5, 0.5, 0], ["N", "1b", 0, 0, 0.5]], "relaxed_in": "r²SCAN", "starting_structure": "a calculated one from the Alexandria database"}, "values": {"plasma_frequency_eV": 2.51, "rms_fermi_velocity_1e5_m_per_s": 3.15, "resistivity_times_mean_free_path_1e-16_ohm_m2": 26.4, "lowest_plasma_frequency_eV": 2.18, "highest_plasma_frequency_eV": 2.66, "resistivity_times_mean_free_path_along_best_axis_1e-16_ohm_m2": 23.9, "resistivity_times_mean_free_path_along_worst_axis_1e-16_ohm_m2": 33.1}, "ground_state": {"method": "r²SCAN", "program": "dft", "energy_above_hull_meV_per_atom": 19, "magnetic_order": "antiferromagnetic"}, "notes_on_the_results": {"notes": ["The plasma frequency is 2.66 eV in the ab plane and 2.18 along c, with a root mean square of 2.51. On their own k-mesh, these sums have 0.31 states per eV and atom at the Fermi level.", "The resistivity times λ is 23.9 × 10⁻¹⁶ Ω m² in the ab plane and 33.1 along c, with a harmonic mean of 26.4.", "The remaining notes are on the crystal's structure and ground state.", "In its magnetic order, a distortion strains the crystal by up to 0.3%, which is averaged out in the structure that is given."]}, "run_times": {"this_property": ["r²SCAN single point with band energies, 5 runs (10 atoms, 9×9×9 k-mesh, spin-polarised): from 15 s (bands at 102 k-points) to 34 s (bands at 320 k-points) on 16 vCPUs, summing to 2.0 min.", "BoltzTraP2, band interpolation and Boltzmann transport, 3 runs (10 atoms, 10 bands): from 4 s (102 irreducible k-points) to 8 s (677 irreducible k-points) on 4 vCPUs (AMD EPYC), summing to 17 s.", "Together these used 34 vCPU-minutes."]}}